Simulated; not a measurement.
{"formula": "Sr2ZnBiN", "space_group": "P2_1/m", "property": "effective masses", "method": {"name": "r²SCAN+rVV10 without spin–orbit coupling or phonons, as the bare bands' conductivity masses, averaged over each edge's carriers at 300 K", "program": "The DFT code and BoltzTraP2 26.3.1", "known_error": "In our tests against HSE06 with spin–orbit coupling, r²SCAN's mean masses were 8% off for the electrons of 12 semiconductors and 13% off for the holes of nine, which were mostly too light."}, "notes": ["A carrier's mass is the harmonic mean over directions.", "The distance to the next band is the least at one k-point, among the states within 0.1 eV of the edge.", "Spin–orbit coupling on its heavy atoms can change the masses markedly.", "Coordinates of k are in the reciprocal axes of the conventional cell.", "The remaining notes are on the crystal's structure and ground state.", "Without spin–orbit coupling, the gap in r²SCAN+rVV10 of a compound of Pb, Bi or Po can be far wider than the real one, as it is in PbTe and Bi₂Te₃.", "With spin–orbit coupling a gap in r²SCAN+rVV10 is usually too narrow, so it needn't be nearer the real one than the gap without."], "caution": "Some of these results are doubtful; see the notes after them.", "structure": {"cell": {"a": 7.15, "b": 4.231, "c": 8.881, "beta": 108.7}, "sites": [["Sr", "2e", 0.1925, 0.25, 0.3654], ["Sr", "2e", 0.1936, 0.25, 0.969], ["Zn", "2e", 0.555, 0.25, 0.7622], ["Bi", "2e", 0.686, 0.25, 0.303], ["N", "2e", 0.834, 0.25, 0.8332]], "relaxed_in": "r²SCAN+rVV10", "starting_structure": "a guess, made by putting other elements into another crystal's structure, and relaxing or resizing it with learned potentials"}, "values": {"electron_mass_mₑ": 0.76, "electron_masses_by_direction_mₑ": {"along b": 0.57, "at 22° from the normal to the bc plane": 0.66, "at 9° from [10−1]": 1.5}, "electron_density_of_states_mass_mₑ": 2.1, "effective_density_of_conduction_states_at_300_K_per_cm3": 7.6e+19, "conduction_bottom_at": "near k = (0.33, 0.5, −0.24)", "distance_to_the_next_conduction_band_eV": 0.0, "hole_mass_mₑ": 0.15, "hole_masses_by_direction_mₑ": {"along b": 0.055, "at 5° from c": 0.88, "at 5° from the normal to the bc plane": 1.2}, "hole_density_of_states_mass_mₑ": 0.35, "effective_density_of_valence_states_at_300_K_per_cm3": 5.2e+18, "valence_top_at": "Γ", "distance_to_the_next_valence_band_eV": 0.57}, "ground_state": {"method": "r²SCAN+rVV10", "program": "dft", "energy_above_hull_meV_per_atom": 0, "magnetic_order": "none"}, "notes_on_the_results": {"notes": ["Two bands meet at the conduction bottom.", "HSE06 puts the conduction bottom at Γ, so the electrons' masses may differ from these."]}, "run_times": {"this_property": ["r²SCAN+rVV10 single point with band energies, 6 runs (10 atoms, 96 k-points): from 9 s (bands at 63 k-points) to 17 s (bands at 320 k-points) on 16 vCPUs (AMD EPYC), summing to 79 s.", "r²SCAN+rVV10 single point with band energies (10 atoms, 96 k-points, bands at 1 k-point): 15 s on 4 vCPUs (AMD EPYC).", "BoltzTraP2, band interpolation and Boltzmann transport (10 atoms, 4 bands, 724 irreducible k-points): 34 s on 4 vCPUs (AMD EPYC).", "Together these used 24 vCPU-minutes."]}}